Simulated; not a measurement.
{"formula": "Nb2NiSn", "space_group": "P4/mmm", "property": "Mössbauer parameters", "of": {"nucleus": "119Sn"}, "method": {"name": "r²SCAN", "program": "dft", "known_error": "In our tests its isomer shifts missed 27 measured ones by 0.12 mm/s on average, and its splittings were typically a quarter off, and too large for tin(II)."}, "notes": ["The parameters are for atoms at rest. Velocities are for the γ ray of 23.87 keV. The splitting has the sign of eQVzz, for the excited level's tabulated quadrupole moment Q of −132 mb (Stone, IAEA, INDC(NDS)-0833, 2021).", "The isomer shift is against CaSnO₃ or SnO₂, from the density at the nucleus by a straight line that is fitted to the measured shifts of 27 sites. How well it ranks similar crystals hasn't been tested.", "Spin–orbit coupling is left out, which can move the gradients at and beside Sn. In our tests it moved some heavy elements' by next to nothing, and Bi's in Bi₂Se₃ by over half."], "values": {"sites": {"Sn": {"isomer_shift_mm_per_s": 1.41, "quadrupole_splitting_mm_per_s": 1.0, "Vzz_1e21_V_per_m2": -12.1, "asymmetry": 0, "Vzz_axis": "along c"}}}, "structure": {"cell": {"a": 3.899, "c": 4.391}, "sites": [["Nb", "2e", 0, 0.5, 0.5], ["Ni", "1a", 0, 0, 0], ["Sn", "1c", 0.5, 0.5, 0]], "relaxed_in": "r²SCAN", "starting_structure": "a calculated one from the Alexandria database"}, "ground_state": {"method": "r²SCAN", "program": "dft", "energy_above_hull_meV_per_atom": 111, "magnetic_order": "none"}, "notes_on_the_results": {"notes": ["By Löwdin's projections, Sn's valence shell holds 1.24 s and 3.04 p electrons, of which the p orbital along the axis of Vzz holds 1.06 electrons, and the two across it 0.99 each on average. These counts move charge from anions to cations, so they compare only between sites with like neighbours, and to about 0.03 electron. In our tests an imbalance of under 0.2 electron followed the gradient poorly. In a few test crystals an s electron was worth about +3.6 mm/s of shift, and a p electron −0.4."]}, "run_times": {"this_property": ["r²SCAN single point with electric field gradients (4 atoms, 14,400 k-points): 17 s on 16 vCPUs (AMD EPYC).", "r²SCAN single point with electric field gradients (4 atoms, 5,850 k-points): 31 s on 4 vCPUs (AMD EPYC).", "r²SCAN single point (4 atoms, 3,136 k-points): 23 s on 4 vCPUs (AMD EPYC).", "Together these used 8.1 vCPU-minutes."]}}